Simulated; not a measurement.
{"formula": "Dy5Pd2In4", "space_group": "Pbam", "property": "plasma frequency and Fermi velocity", "method": {"name": "r²SCAN", "program": "Our DFT code and BoltzTraP2 26.3.1", "known_error": "In our tests on 28 metals, its plasma frequencies missed the measured ones by 13% in the median and were mostly too high, most of all in the magnets Fe and FeSn, at 1.7 and 2.6 times the measured."}, "notes": ["BoltzTraP2 interpolated the bands from 1260 irreducible k-points. The sums over the Fermi surface are at 300 K, without spin–orbit coupling. The plasma frequency is Drude's, unscreened. All electrons are taken to have one mean free path λ, which isn't calculated. Correlations that make electrons heavier are left out.", "The remaining notes are on the crystal's structure and ground state.", "Dy is calculated as trivalent, with its 4f electrons held in the core, so their moment and levels are left out. Its PAW file is pslibrary's, regenerated with an added f projector that was set by agreement with VASP."], "values": {"plasma_frequency_eV": 2.78, "rms_fermi_velocity_1e5_m_per_s": 3.37, "resistivity_times_mean_free_path_1e-16_ohm_m2": 24.3, "lowest_plasma_frequency_eV": 1.76, "highest_plasma_frequency_eV": 3.85, "resistivity_times_mean_free_path_along_best_axis_1e-16_ohm_m2": 15.0, "resistivity_times_mean_free_path_along_worst_axis_1e-16_ohm_m2": 44.6}, "structure": {"cell": {"a": 8.021, "b": 18.163, "c": 3.635}, "sites": [["Dy", "2a", 0, 0, 0], ["Dy", "4g", 0.1175, 0.417, 0], ["Dy", "4g", 0.2435, 0.2199, 0], ["Pd", "4h", 0.0269, 0.3046, 0.5], ["In", "4h", 0.0758, 0.8502, 0.5], ["In", "4h", 0.2096, 0.5687, 0.5]], "relaxed_in": "r²SCAN", "starting_structure": "a calculated one from the Materials Project"}, "ground_state": {"method": "r²SCAN", "program": "our DFT code", "energy_above_hull_meV_per_atom": 0, "magnetic_order_without_4f_moments": "none"}, "notes_on_the_results": {"notes": ["The plasma frequency is 3.85 eV along c, 2.28 along a and 1.76 along b, with a root mean square of 2.78. On their own k-mesh, these sums have 0.63 states per eV and atom at the Fermi level.", "The resistivity times λ is 15.0 × 10⁻¹⁶ Ω m² along c, 29.0 along a and 44.6 along b, with a harmonic mean of 24.3."]}, "run_times": {"this_property": ["Our DFT code, r²SCAN single point with band energies, 10 runs (22 atoms, 96 k-points): from 27 s (bands at 40 k-points) to 1.8 min (bands at 507 k-points) on 16 vCPUs (AMD EPYC), summing to 12 min.", "BoltzTraP2, band interpolation and Boltzmann transport, 5 runs (22 atoms, 14 bands): from 3 s (40 irreducible k-points) to 15 s (1,260 irreducible k-points) on 4 vCPUs (AMD EPYC), summing to 29 s.", "Together these used 3.3 vCPU-hours."]}}